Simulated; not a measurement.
{"material": "La(111) on KBr(001) (rock salt structure)", "family": "metal films on oxides and halides", "design": {"metal": "La(111)", "substrate": "KBr(001)"}, "interface": "La(111) on KBr(001) (rock salt structure)", "metal_structure": "fcc", "model": "A clean film on a clean face, at 0 K. It is strained to a common cell with at least six of its atoms to a layer, and never to a smaller one or a multiple of that, even where the two lattices match, so it usually meets the face at many different sites. The work of adhesion is the work to part them, or twice the metal's surface energy if that is less. The contact angle follows from it by the Young–Dupré equation.", "method": "r²SCAN+rVV10 with PAW, in the DFT code. The learned potential PET-MAD searched for the face's reconstruction and the film's placing, and DFT relaxed the lowest that it found, with the ceramic's lower half held and the film's outer layers rigid. There is no dipole correction. Each material's crystal, the ceramic's surface energy and the metal's were calculated once beforehand, and aren't among this design's timed runs. The crystals are from the DFT code, and a surface energy whose method isn't given above is from the DFT code.", "check_against_measurements": {"summary": "The work of adhesion was compared with published wetting, mostly read at second hand (Harding 1970, Ogino 1973, Li 1992, Gladkikh 2015, and others). Nearly all is of liquid drops, whose works were divided by 0.78, the median ratio of the liquids' measured tensions to the calculated surface energies. On 46 pairs, changes were 0.73 J/m² off, against 0.84 for predicting none, but changes of substrate alone were no better than predicting none, and Fe, Co and Ni on silica came out about 1 J/m² too low. So the least change is supported only for a change of metal. A single contact angle, fitted to all pairs, does better, at 0.60. Pairs that reacted in the laboratory were left out, though some are allowed here, such as Ti on MgO. The angle was not scored, and the height and the barrier are unchecked. Three pairs that were found later, on Y₂O₃ and BaTiO₃, were missed by 0.4 to 0.6 J/m², and leave those figures nearly as they are. Only 16 of the listed crystals were compared, so the rest are unchecked, as are films of Sb, Bi and compounds.", "properties": {"work of adhesion": {"bar": "missed, with an error in a change of 0.73 J/m² where at most 0.45 was allowed, and 73% of signs right where 80% were needed", "least_change_taken_as_resolved": "0.8 J/m²"}}, "failed": {"a work of adhesion's change between two substrates": "an error in a change of 0.68 J/m², against a bar of 0.45 and 0.60 for predicting no change"}}, "work_of_adhesion_J_per_m2": 0.4, "work_to_part_J_per_m2": 0.4, "work_to_part_before_sides_relax_J_per_m2": 0.52, "work_to_part_by_PET_MAD_J_per_m2": 0.32, "given_back_as_sides_relax_J_per_m2": {"film": 0.11, "ceramic": 0.01}, "contact_angle_degrees": 122, "metal_surface_energy_J_per_m2": 0.85, "ceramic_surface_energy_mean_of_both_faces_J_per_m2": 0.19, "first_layer_above_highest_ceramic_atom_angstrom": 3.5, "first_layer_to_nearest_ceramic_atom": {"La–Br": {"least_angstrom": 3.19, "mean_angstrom": 3.96, "film_atoms": 9, "film_atoms_near_the_least": 5, "near_means_within_angstrom": 0.35}, "La–K": {"least_angstrom": 3.97, "mean_angstrom": 4.16, "film_atoms": 9, "film_atoms_near_the_least": 6, "near_means_within_angstrom": 0.35}}, "in_the_top_angstrom_of_a_cell_of_the_bare_face": "1 Br and 1 K", "area_angstrom2": 106.8, "film_principal_strains": [0.0204, -0.0181], "angle_as_laid_between_film_shortest_in_plane_bond_and_face_shortest_repeat_degrees": 15.9, "k_mesh": [4, 2, 1], "electron_barrier_with_HSE06_edges_eV": 1.0, "ceramic_HSE06_gap_on_its_mesh_eV": 5.69, "barrier_range_over_the_middle_atoms_eV": 0.04, "barrier_definition": "The bulk's HSE06 conduction edge, lined up on the electrostatic potential at the slab's middle atoms, less the slab's r²SCAN+rVV10 Fermi level. The range is the span of those atoms' line-ups. That span is between single sites of a thin, relaxed slab, and isn't the mean's error. In 173 test designs the innermost atoms alone moved the mean by at most about 0.25 eV.", "crystals": ["KBr is indexed in Fm-3m, with a = 6.537 Å, as DFT relaxed it. It started from the Crystallography Open Database's entry 9008650, which PET-MAD relaxed first."], "structure_relaxed_by_PET_MAD": {"cell_angstrom": [[4.622, 4.622, 0.0], [-13.866, 9.244, 0.0], [0.0, 0.0, 30.352]], "elements": ["Br", "Br", "Br", "Br", "Br", "K", "K", "K", "K", "K", "Br", "Br", "Br", "Br", "Br", "K", "K", "K", "K", "K", "Br", "Br", "Br", "Br", "Br", "K", "K", "K", "K", "K", "La", "La", "La", "La", "La", "La", "La", "La", "La", "La", "La", "La", "La", "La", "La", "La", "La", "La", "La", "La", "La", "La", "La", "La", "La", "La", "La", "La", "La", "La", "La", "La", "La", "La", "La", "La"], "positions_angstrom": [[-6.933, 11.551, 5.5], [-2.311, 6.929, 5.5], [-6.933, 6.929, 5.5], [-11.555, 11.551, 5.5], [-2.311, 2.307, 5.5], [-9.242, 9.239, 5.517], [-4.62, 4.617, 5.517], [-4.62, 9.239, 5.517], [-9.242, 13.861, 5.517], [0.002, 4.617, 5.517], [-9.244, 9.244, 8.8], [-4.622, 4.622, 8.8], [-4.622, 9.244, 8.8], [0.0, 0.0, 8.8], [0.0, 4.622, 8.8], [-6.933, 11.555, 8.8], [-2.311, 6.933, 8.8], [-6.933, 6.933, 8.8], [2.311, 2.311, 8.8], [-2.311, 2.311, 8.8], [-6.932, 11.446, 12.244], [-2.476, 6.996, 12.238], [-6.993, 6.911, 12.08], [2.207, 2.357, 12.15], [-2.319, 2.235, 12.153], [-9.337, 9.233, 12.163], [-4.664, 4.572, 12.149], [-4.697, 9.23, 11.911], [-13.844, 9.152, 12.105], [-0.145, 4.676, 12.097], [1.488, 12.323, 15.324], [0.156, 9.243, 16.339], [-6.224, 10.78, 15.345], [-2.517, 11.39, 15.242], [-8.584, 13.456, 16.252], [-4.66, 14.076, 16.315], [-11.25, 15.848, 15.302], [-7.308, 16.537, 15.299], [-9.734, 19.205, 16.24], [-2.075, 9.346, 18.596], [1.62, 10.33, 18.766], [-4.522, 11.752, 18.615], [-1.057, 12.869, 18.262], [-7.158, 14.381, 18.816], [-3.534, 15.471, 18.77], [-9.615, 16.832, 18.522], [-10.899, 13.511, 18.509], [-13.298, 15.901, 18.83], [-0.661, 10.939, 21.832], [-1.688, 7.344, 21.832], [-3.229, 13.507, 21.832], [-4.256, 9.912, 21.832], [-5.796, 16.075, 21.832], [-6.824, 12.48, 21.832], [-8.364, 18.643, 21.832], [-9.391, 15.048, 21.832], [-11.959, 17.616, 21.832], [0.88, 12.48, 24.852], [-0.147, 8.885, 24.852], [-6.31, 10.426, 24.852], [-2.715, 11.453, 24.852], [-8.878, 12.994, 24.852], [-5.283, 14.021, 24.852], [-11.446, 15.561, 24.852], [-7.851, 16.588, 24.852], [-10.418, 19.156, 24.852]]}, "structure_relaxed_by_DFT": {"cell_angstrom": [[4.622, 4.622, 0.0], [-13.866, 9.244, 0.0], [0.0, 0.0, 30.352]], "elements": ["Br", "Br", "Br", "Br", "Br", "K", "K", "K", "K", "K", "Br", "Br", "Br", "Br", "Br", "K", "K", "K", "K", "K", "Br", "Br", "Br", "Br", "Br", "K", "K", "K", "K", "K", "La", "La", "La", "La", "La", "La", "La", "La", "La", "La", "La", "La", "La", "La", "La", "La", "La", "La", "La", "La", "La", "La", "La", "La", "La", "La", "La", "La", "La", "La", "La", "La", "La", "La", "La", "La"], "positions_angstrom": [[-6.933, 11.551, 5.5], [-2.311, 6.929, 5.5], [-6.933, 6.929, 5.5], [-11.555, 11.551, 5.5], [-2.311, 2.307, 5.5], [-9.242, 9.239, 5.517], [-4.62, 4.617, 5.517], [-4.62, 9.239, 5.517], [-9.242, 13.861, 5.517], [0.002, 4.617, 5.517], [-9.244, 9.244, 8.8], [-4.622, 4.622, 8.8], [-4.622, 9.244, 8.8], [0.0, 0.0, 8.8], [0.0, 4.622, 8.8], [-6.933, 11.555, 8.8], [-2.311, 6.933, 8.8], [-6.933, 6.933, 8.8], [2.311, 2.311, 8.8], [-2.311, 2.311, 8.8], [-6.926, 11.429, 12.15], [-2.476, 6.991, 12.155], [-7.036, 6.884, 12.086], [2.168, 2.37, 12.113], [-2.299, 2.22, 12.103], [-9.371, 9.253, 12.116], [-4.655, 4.549, 12.144], [-4.727, 9.185, 11.918], [-13.847, 9.141, 12.056], [-0.147, 4.691, 12.04], [1.439, 12.368, 15.366], [0.107, 9.099, 16.111], [-6.192, 10.785, 15.376], [-2.572, 11.415, 15.275], [-8.678, 13.195, 16.031], [-4.926, 14.079, 16.081], [-11.315, 15.802, 15.302], [-7.416, 16.545, 15.317], [-10.068, 19.228, 15.997], [-1.999, 9.481, 18.721], [1.69, 10.546, 18.772], [-4.492, 11.999, 18.738], [-0.937, 13.022, 18.36], [-7.103, 14.584, 18.769], [-3.44, 15.686, 18.749], [-9.676, 17.126, 18.637], [-10.731, 13.573, 18.668], [-13.269, 16.109, 18.773], [-0.523, 10.894, 21.745], [-1.55, 7.299, 21.745], [-3.09, 13.462, 21.745], [-4.118, 9.867, 21.745], [-5.658, 16.03, 21.745], [-6.685, 12.435, 21.745], [-8.226, 18.598, 21.745], [-9.253, 15.003, 21.745], [-11.821, 17.571, 21.745], [1.018, 12.435, 24.765], [-0.009, 8.84, 24.765], [-6.172, 10.381, 24.765], [-2.577, 11.408, 24.765], [-8.74, 12.949, 24.765], [-5.145, 13.976, 24.765], [-11.308, 15.516, 24.765], [-7.713, 16.544, 24.765], [-10.28, 19.111, 24.765]]}, "run_times": ["search of a film's placings with PET-MAD (66 atoms): 59 s on 16 vCPUs (AMD EPYC).", "r²SCAN+rVV10 relaxation of a slab, 5 runs (30 to 66 atoms): 25 to 481 s each on 16 vCPUs (AMD EPYC, Intel Xeon).", "r²SCAN+rVV10 relaxation of a joined cell (66 atoms): 177 s on 16 vCPUs (AMD EPYC).", "r²SCAN+rVV10 relaxation of a bare slab, 2 runs (30 atoms): 25 to 28 s each on 16 vCPUs (AMD EPYC, Intel Xeon).", "r²SCAN+rVV10 relaxation of a bare film in the DFT code, 2 runs (36 atoms): 52 to 643 s each on 16 vCPUs (Intel Xeon).", "r²SCAN+rVV10 single point of a crystal (2 atoms): 4 s on 16 vCPUs (AMD EPYC).", "HSE06 single point of a crystal (2 atoms): 8 s on 16 vCPUs (AMD EPYC).", "r²SCAN+rVV10 single point of a joined cell (66 atoms): 52 s on 16 vCPUs (AMD EPYC)."]}